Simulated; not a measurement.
{"formula": "AlSeBr7", "space_group": "Pc", "property": "Bader charges", "method": {"name": "r²SCAN+rVV10, with Bader's analysis of the density", "program": "our DFT code", "known_error": "In our tests on over 100 crystals, our DFT code's and VASP's mean charges of an element differed by 0.01 e in the median, and by about 0.3 e at most, in perchlorates, where our DFT code's match a calculation with all the electrons."}, "notes": ["Sites are numbered by element in the order of the structure's list, and are given only where an element's atoms differ by 0.05 e or more.", "A Bader charge is not an oxidation state: in a salt it's usually smaller, and in an alloy it also counts how the atoms share the space.", "Our own script averages the atoms' charges, and gives any maximum of the density on a bond between two like atoms of a non-metal or metalloid to those atoms.", "The remaining notes are on the crystal's structure and ground state.", "In a crystal of molecules, the gap in r²SCAN+rVV10 was typically 35 to 45% narrower than by G₀W₀ in our tests."], "values": {"mean_charges_e": {"Al": 2.36, "Se": 0.8, "Br": -0.45}, "charges_of_unlike_sites_e": {"Br1": -0.1, "Br2": -0.72, "Br3": -0.08, "Br4": -0.12, "Br5": -0.7, "Br6": -0.71, "Br7": -0.74}, "mean_basin_volumes_Å3": {"Al": 5.3, "Se": 18.2, "Br": 38.1}}, "structure": {"cell": {"a": 6.518, "b": 6.451, "c": 14.577, "beta": 100.82}, "sites": [["Al", "2a", 0, 0.0077, 0], ["Se", "2a", 0.2798, 0.4243, 0.1636], ["Br", "2a", 0.1295, 0.3717, 0.7658], ["Br", "2a", 0.3354, 0.125, 1.0008], ["Br", "2a", 0.4755, 0.1948, 0.271], ["Br", "2a", 0.5508, 0.3637, 0.6339], ["Br", "2a", 0.7816, 0.15, 0.8721], ["Br", "2a", 0.904, 0.1239, 0.1368], ["Br", "2a", 0.9749, 0.348, 0.4909]], "relaxed_in": "r²SCAN+rVV10", "starting_structure": "a measured one from the Crystallography Open Database"}, "ground_state": {"method": "r²SCAN+rVV10", "program": "our DFT code", "energy_above_hull_meV_per_atom": 0, "magnetic_order": "none"}, "notes_on_the_results": {"notes": ["The basins leave out 4% of the cell, where the density is under 0.001 electrons per bohr³."]}, "run_times": {"this_property": ["Our DFT code, r²SCAN+rVV10 single point with Bader charges (18 atoms, 72 k-points): 31 s on 16 vCPUs (AMD EPYC)."]}}